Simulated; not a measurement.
{"formula": "SrNdAuTe3", "space_group": "Cmcm", "property": "effective masses", "method": {"name": "r²SCAN+rVV10 without spin–orbit coupling or phonons, as the bare bands' conductivity masses, averaged over each edge's carriers at 300 K", "program": "Our DFT code and BoltzTraP2 26.3.1", "known_error": "We have no test with 4f electrons in the core, and in our tests against HSE06 with spin–orbit coupling, r²SCAN's mean masses were 8% off for the electrons of 12 semiconductors and 13% off for the holes of nine, which were mostly too light."}, "notes": ["A carrier's mass is the harmonic mean over directions.", "The distance to the next band is the least at one k-point, among the states within 0.1 eV of the edge.", "Spin–orbit coupling on its heavy atoms can change the masses markedly.", "Real 4f levels, which are left out, can lie within the gap, and then take the place of a band edge.", "Coordinates of k are in the reciprocal axes of the conventional cell.", "The remaining notes are on the crystal's structure and ground state.", "Nd is calculated as trivalent, with its 4f electrons held in the core, so their moment and levels are left out. Its PAW file is pslibrary's, regenerated with an added f projector that was set by agreement with VASP.", "Without spin–orbit coupling, a narrow gap in r²SCAN+rVV10 of a compound of Sb, Te, Hg or Tl can be too wide as well as too narrow.", "With spin–orbit coupling a gap in r²SCAN+rVV10 is usually too narrow, so it needn't be nearer the real one than the gap without.", "The ground state's values with spin–orbit coupling are our DFT code's without it, plus the changes that VASP finds in r²SCAN, since our DFT code can't add it with our PAW files that hold 4f electrons in the core."], "caution": "The crystal's structure or ground state is in some doubt; see the notes after the results.", "structure": {"cell": {"a": 4.41, "b": 14.735, "c": 11.54}, "sites": [["Sr", "4c", 0, 0.2386, 0.25], ["Nd", "4a", 0, 0, 0], ["Au", "4c", 0, 0.531, 0.25], ["Te", "4c", 0, 0.9105, 0.25], ["Te", "8f", 0, 0.3529, 0.5617]], "relaxed_in": "r²SCAN+rVV10", "starting_structure": "a calculated one from the Alexandria database"}, "values": {"electron_mass_mₑ": 0.7, "electron_masses_by_direction_mₑ": {"along a": 0.34, "along c": 1.2, "along b": 1.7}, "electron_density_of_states_mass_mₑ": 1.1, "effective_density_of_conduction_states_at_300_K_per_cm3": 2.9e+19, "conduction_bottom_at": "near k = (0, 0.86, 0)", "distance_to_the_next_conduction_band_eV": 0.0, "hole_mass_mₑ": 0.46, "hole_masses_by_direction_mₑ": {"along a": 0.27, "along c": 0.56, "along b": 1.0}, "hole_density_of_states_mass_mₑ": 0.6, "effective_density_of_valence_states_at_300_K_per_cm3": 1.2e+19, "valence_top_at": "Γ", "distance_to_the_next_valence_band_eV": 0.0}, "ground_state": {"method": "r²SCAN+rVV10", "program": "our DFT code", "energy_above_hull_meV_per_atom": 30, "magnetic_order_without_4f_moments": "none"}, "notes_on_the_results": {"notes": ["The remaining notes are on the crystal's structure and ground state.", "The ground state's band edges weren't searched for again with spin–orbit coupling, so its gap with that may be too wide."]}, "run_times": {"this_property": ["Our DFT code, r²SCAN+rVV10 single point with band energies, 6 runs (12 atoms, 80 k-points): from 7 s (bands at 64 k-points) to 41 s (bands at 320 k-points) on 16 vCPUs, summing to 1.9 min.", "Our DFT code, r²SCAN+rVV10 single point with band energies (12 atoms, 80 k-points, bands at 1 k-point): 30 s on 4 vCPUs (Intel Xeon).", "BoltzTraP2, band interpolation and Boltzmann transport (12 atoms, 6 bands, 421 irreducible k-points): 21 s on 4 vCPUs (AMD EPYC).", "Together these used 34 vCPU-minutes."]}}